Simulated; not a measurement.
{"formula": "Cr2PdC", "space_group": "R3m", "property": "plasma frequency and Fermi velocity", "method": {"name": "r²SCAN", "program": "The DFT code and BoltzTraP2 26.3.1", "known_error": "In our tests on 28 metals, its plasma frequencies missed the measured ones by 13% in the median and were mostly too high, most of all in the magnets Fe and FeSn, at 1.7 and 2.6 times the measured."}, "notes": ["BoltzTraP2 interpolated the bands from 512 irreducible k-points. The sums over the Fermi surface are at 300 K, without spin–orbit coupling. The plasma frequency is Drude's, unscreened. All electrons are taken to have one mean free path λ, which isn't calculated. Correlations that make electrons heavier are left out.", "These are the figures of the magnetic order that is given, and can change much with that order.", "The remaining notes are on the crystal's structure and ground state.", "r²SCAN puts the magnetic metals Cr, Fe and Co too low in energy beside many of their compounds, so one that has been made can seem unstable, most of all where that element is among its competing phases.", "r²SCAN can give a metal moments that are too large, or that the real one lacks, and can choose the wrong order."], "structure": {"cell": {"a": 2.952, "c": 19.051}, "sites": [["Cr", "3a", 0, 0, 0], ["Cr", "3a", 0, 0, 0.2227], ["Pd", "3a", 0, 0, 0.4436], ["C", "3a", 0, 0, 0.6114]], "relaxed_in": "r²SCAN", "starting_structure": "a calculated one from the Alexandria database"}, "values": {"plasma_frequency_eV": 3.59, "rms_fermi_velocity_1e5_m_per_s": 3.2, "resistivity_times_mean_free_path_1e-16_ohm_m2": 12.9, "lowest_plasma_frequency_eV": 3.08, "highest_plasma_frequency_eV": 3.82, "resistivity_times_mean_free_path_along_best_axis_1e-16_ohm_m2": 11.4, "resistivity_times_mean_free_path_along_worst_axis_1e-16_ohm_m2": 17.9, "spin_polarisation_of_current_percent": 1}, "ground_state": {"method": "r²SCAN", "program": "dft", "energy_above_hull_meV_per_atom": 86, "magnetic_order": "ferrimagnetic"}, "notes_on_the_results": {"notes": ["The plasma frequency is 3.82 eV in the ab plane and 3.08 along c, with a root mean square of 3.59.", "The resistivity times λ is 11.4 × 10⁻¹⁶ Ω m² in the ab plane and 17.9 along c, with a harmonic mean of 12.9.", "The mean plasma frequency is 2.55 eV for the majority spin and 2.52 eV for the minority spin, which add in squares. In these sums the two spins have 0.30 and 0.28 states per eV and atom, with root-mean-square velocities of 3.14 and 3.26 × 10⁵ m/s. With one relaxation time, the current's spin polarisation is 1%, in favour of the majority spin."]}, "run_times": {"this_property": ["r²SCAN single point with band energies, 3 runs (4 atoms, 5,324 k-points, spin-polarised): from 17 s (bands at 169 k-points) to 21 s (bands at 320 k-points) on 16 vCPUs (AMD EPYC), summing to 56 s.", "BoltzTraP2, band interpolation and Boltzmann transport, 2 runs (4 atoms): 5 s (9 bands, 169 irreducible k-points) and 6 s (10 bands, 512 irreducible k-points) on 4 vCPUs.", "Together these used 16 vCPU-minutes."]}}